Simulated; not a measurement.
{"series": "Cd on Ga in GaSb", "what_changes": "the dopant's concentration, and with it the shape of its ordered array", "about": "These values are gathered from the members' own records, and the series may have further members that aren't given here. A pair of members is compared in the methods that have both. The methods disagree on it if two put it in opposite orders, each by more than any stated margin, and it's otherwise too close to tell if one is within that margin. Signs are counted likewise. A percentage is null where the mean size is within the margin. Agreement between methods doesn't show that they're right.", "quantities": [{"quantity": "free electrons for each dopant, with holes negative", "methods_and_checks": ["Plane-wave PAW calculations in VASP 6.6.1 (our patched build) of ordered supercells with the undoped lattice, on r²SCAN's structures (with rVV10 in a layered host), with no spin–orbit coupling. Our own script unfolds their bands onto the host's."], "members": [{"member": "1.56% of the Ga sites (2.7×10²⁰ cm⁻³)", "r²SCAN": -1.0, "TASK": -1.0, "LAK": -1.0}, {"member": "3.12% of the Ga sites (5.5×10²⁰ cm⁻³)", "r²SCAN": -1.0, "TASK": -1.0, "LAK": -1.0}, {"member": "6.25% of the Ga sites (1.1×10²¹ cm⁻³)", "HSE06": -1.0, "r²SCAN": -1.0, "TASK": -1.0, "LAK": -1.0}], "agreement": {"margin": 0.15, "all methods": {"on_each_member's_sign": {"agree": 3, "disagree": 0}, "on_each_pair's_order": {"agree": 0, "disagree": 0, "too_close_to_tell": 3}}, "TASK against r²SCAN": {"on_each_member's_sign": {"agree": 3, "disagree": 0}, "on_each_pair's_order": {"agree": 0, "disagree": 0, "too_close_to_tell": 3}, "mean_difference": 0.0, "mean_absolute_difference_as_percent_of_the_mean_size": 0.0, "mean_absolute_difference_in_changes_between_members_as_percent_of_their_mean_size": null}, "LAK against r²SCAN": {"on_each_member's_sign": {"agree": 3, "disagree": 0}, "on_each_pair's_order": {"agree": 0, "disagree": 0, "too_close_to_tell": 3}, "mean_difference": 0.0, "mean_absolute_difference_as_percent_of_the_mean_size": 0.0, "mean_absolute_difference_in_changes_between_members_as_percent_of_their_mean_size": null}}}, {"quantity": "the change in the gap between the host's band edges, at the undoped lattice, in eV", "methods_and_checks": ["Plane-wave PAW calculations in VASP 6.6.1 (our patched build) of ordered supercells with the undoped lattice, on r²SCAN's structures (with rVV10 in a layered host), with no spin–orbit coupling. Our own script unfolds their bands onto the host's. None of these functionals has the carriers' dynamical screening, which narrows a real doped crystal's gap, and only the hybrid has part of their exchange. The gap's narrowing by carriers missed our check: for Si in β-Ga₂O₃ and Zn in GaAs, HSE06 gave only about 12% of that inferred from measurements, and the meta-GGAs about 5%. For 11 isovalent dopants in tetrahedral hosts and In₂O₃, HSE06's change of gap, with the lattice free, always had the measured sign, and a median error of 0.02 eV, or 18% (15 to 34% in the meta-GGAs). It missed our check on the differences between one host's dopants. The array's shape matters. For 147 dopants in two shapes of cell, scaled to one concentration, r²SCAN's change of gap differed by a median of 0.012 eV (28% of it), and for one in ten by over 0.04 eV, or more than its own size. The edges are the host's own, at Γ and at Γ, and each is the mean of any states that the dopant splits, at one k-point of the cell. Its own states, a split-off one or another valley may lie further into the gap."], "members": [{"member": "1.56% of the Ga sites (2.7×10²⁰ cm⁻³)", "r²SCAN": -0.027, "TASK": -0.039, "LAK": -0.036}, {"member": "3.12% of the Ga sites (5.5×10²⁰ cm⁻³)", "r²SCAN": -0.025, "TASK": -0.027, "LAK": -0.043}, {"member": "6.25% of the Ga sites (1.1×10²¹ cm⁻³)", "HSE06": -0.039, "r²SCAN": -0.022, "TASK": -0.027, "LAK": -0.048}], "agreement": {"margin": 0.01, "all methods": {"on_each_member's_sign": {"agree": 3, "disagree": 0}, "on_each_pair's_order": {"agree": 0, "disagree": 1, "too_close_to_tell": 2}}, "TASK against r²SCAN": {"on_each_member's_sign": {"agree": 3, "disagree": 0}, "on_each_pair's_order": {"agree": 0, "disagree": 0, "too_close_to_tell": 3}, "mean_difference": -0.00633, "mean_absolute_difference_as_percent_of_the_mean_size": 25.7, "mean_absolute_difference_in_changes_between_members_as_percent_of_their_mean_size": null}, "LAK against r²SCAN": {"on_each_member's_sign": {"agree": 3, "disagree": 0}, "on_each_pair's_order": {"agree": 0, "disagree": 0, "too_close_to_tell": 3}, "mean_difference": -0.0177, "mean_absolute_difference_as_percent_of_the_mean_size": 71.6, "mean_absolute_difference_in_changes_between_members_as_percent_of_their_mean_size": null}}}, {"quantity": "the change in the gap once the lattice is free, in eV", "methods_and_checks": ["Plane-wave PAW calculations in VASP 6.6.1 (our patched build) of ordered supercells with the undoped lattice, on r²SCAN's structures (with rVV10 in a layered host), with no spin–orbit coupling. Our own script unfolds their bands onto the host's. None of these functionals has the carriers' dynamical screening, which narrows a real doped crystal's gap, and only the hybrid has part of their exchange. The gap's narrowing by carriers missed our check: for Si in β-Ga₂O₃ and Zn in GaAs, HSE06 gave only about 12% of that inferred from measurements, and the meta-GGAs about 5%. For 11 isovalent dopants in tetrahedral hosts and In₂O₃, HSE06's change of gap, with the lattice free, always had the measured sign, and a median error of 0.02 eV, or 18% (15 to 34% in the meta-GGAs). It missed our check on the differences between one host's dopants. The array's shape matters. For 147 dopants in two shapes of cell, scaled to one concentration, r²SCAN's change of gap differed by a median of 0.012 eV (28% of it), and for one in ten by over 0.04 eV, or more than its own size. The edges are the host's own, at Γ and at Γ, and each is the mean of any states that the dopant splits, at one k-point of the cell. Its own states, a split-off one or another valley may lie further into the gap. To that is added the undoped host's change of gap, in r²SCAN, under the strain that would free the doped cell."], "members": [{"member": "1.56% of the Ga sites (2.7×10²⁰ cm⁻³)", "r²SCAN": -0.044, "TASK": -0.057, "LAK": -0.054}, {"member": "3.12% of the Ga sites (5.5×10²⁰ cm⁻³)", "r²SCAN": -0.06, "TASK": -0.062, "LAK": -0.078}, {"member": "6.25% of the Ga sites (1.1×10²¹ cm⁻³)", "HSE06": -0.109, "r²SCAN": -0.091, "TASK": -0.096, "LAK": -0.117}], "agreement": {"margin": 0.01, "all methods": {"on_each_member's_sign": {"agree": 3, "disagree": 0}, "on_each_pair's_order": {"agree": 2, "disagree": 0, "too_close_to_tell": 1}}, "TASK against r²SCAN": {"on_each_member's_sign": {"agree": 3, "disagree": 0}, "on_each_pair's_order": {"agree": 2, "disagree": 0, "too_close_to_tell": 1}, "mean_difference": -0.00667, "mean_absolute_difference_as_percent_of_the_mean_size": 10.3, "mean_absolute_difference_in_changes_between_members_as_percent_of_their_mean_size": 23.4}, "LAK against r²SCAN": {"on_each_member's_sign": {"agree": 3, "disagree": 0}, "on_each_pair's_order": {"agree": 3, "disagree": 0}, "mean_difference": -0.018, "mean_absolute_difference_as_percent_of_the_mean_size": 27.7, "mean_absolute_difference_in_changes_between_members_as_percent_of_their_mean_size": 34.0}}}, {"quantity": "the Fermi level's depth into the valence band, in eV", "methods_and_checks": ["Plane-wave PAW calculations in VASP 6.6.1 (our patched build) of ordered supercells with the undoped lattice, on r²SCAN's structures (with rVV10 in a layered host), with no spin–orbit coupling. Our own script unfolds their bands onto the host's. The rise of the absorption edge, or of the Fermi level over the valence edge, missed our check: for 10 donors in oxides and GaN, HSE06's was always above the measured one, by a median of 0.24 eV, or 82%, and the meta-GGAs' by 0.23 to 0.29 eV. It had the right order in 39 of the 41 pairs of one lab's samples that differ by over 0.05 eV. Between two shapes of cell, for 120 donors and acceptors in r²SCAN, the dopant's effect on the Fermi level differed by a median of 0.006 eV (2% of its depth), and for one in ten by over 0.04 eV (9%). Its effect on the mass differed by under 4% of the mass for nine in ten."], "members": [{"member": "1.56% of the Ga sites (2.7×10²⁰ cm⁻³)", "r²SCAN": 0.16, "TASK": 0.17, "LAK": 0.159}, {"member": "3.12% of the Ga sites (5.5×10²⁰ cm⁻³)", "r²SCAN": 0.244, "TASK": 0.26, "LAK": 0.243}, {"member": "6.25% of the Ga sites (1.1×10²¹ cm⁻³)", "HSE06": 0.364, "r²SCAN": 0.361, "TASK": 0.383, "LAK": 0.359}], "agreement": {"margin": 0.03, "all methods": {"on_each_member's_sign": {"agree": 3, "disagree": 0}, "on_each_pair's_order": {"agree": 3, "disagree": 0}}, "TASK against r²SCAN": {"on_each_member's_sign": {"agree": 3, "disagree": 0}, "on_each_pair's_order": {"agree": 3, "disagree": 0}, "mean_difference": 0.016, "mean_absolute_difference_as_percent_of_the_mean_size": 6.3, "mean_absolute_difference_in_changes_between_members_as_percent_of_their_mean_size": 6.0}, "LAK against r²SCAN": {"on_each_member's_sign": {"agree": 3, "disagree": 0}, "on_each_pair's_order": {"agree": 3, "disagree": 0}, "mean_difference": -0.00133, "mean_absolute_difference_as_percent_of_the_mean_size": 0.5, "mean_absolute_difference_in_changes_between_members_as_percent_of_their_mean_size": 0.5}}}, {"quantity": "the holes' optical mass, in free electron masses", "methods_and_checks": ["Plane-wave PAW calculations in VASP 6.6.1 (our patched build) of ordered supercells with the undoped lattice, on r²SCAN's structures (with rVV10 in a layered host), with no spin–orbit coupling. Our own script unfolds their bands onto the host's. The masses missed our check against measured plasma energies: for 10 pairs of host and dopant, HSE06's median error was 32%, and the meta-GGAs' 19 to 34%. In HSE06, Mo in In₂O₃ got no mass, and counts as a miss. P in Ge was within 1%, Sn in In₂O₃ about 10% too light, C in GaAs 45% too heavy, and Nb in SrTiO₃ 65% too light. Two labs' masses for Al in ZnO themselves differ by a factor of 1.8. Between two shapes of cell, for 120 donors and acceptors in r²SCAN, the dopant's effect on the Fermi level differed by a median of 0.006 eV (2% of its depth), and for one in ten by over 0.04 eV (9%). Its effect on the mass differed by under 4% of the mass for nine in ten."], "members": [{"member": "1.56% of the Ga sites (2.7×10²⁰ cm⁻³)", "r²SCAN": 0.303, "TASK": 0.294, "LAK": 0.312}, {"member": "3.12% of the Ga sites (5.5×10²⁰ cm⁻³)", "r²SCAN": 0.317, "TASK": 0.305, "LAK": 0.323}, {"member": "6.25% of the Ga sites (1.1×10²¹ cm⁻³)", "HSE06": 0.347, "r²SCAN": 0.349, "TASK": 0.337, "LAK": 0.356}], "agreement": {"margin": 0.03, "all methods": {"on_each_member's_sign": {"agree": 3, "disagree": 0}, "on_each_pair's_order": {"agree": 2, "disagree": 0, "too_close_to_tell": 1}}, "TASK against r²SCAN": {"on_each_member's_sign": {"agree": 3, "disagree": 0}, "on_each_pair's_order": {"agree": 2, "disagree": 0, "too_close_to_tell": 1}, "mean_difference": -0.011, "mean_absolute_difference_as_percent_of_the_mean_size": 3.4, "mean_absolute_difference_in_changes_between_members_as_percent_of_their_mean_size": 6.5}, "LAK against r²SCAN": {"on_each_member's_sign": {"agree": 3, "disagree": 0}, "on_each_pair's_order": {"agree": 2, "disagree": 0, "too_close_to_tell": 1}, "mean_difference": 0.00733, "mean_absolute_difference_as_percent_of_the_mean_size": 2.3, "mean_absolute_difference_in_changes_between_members_as_percent_of_their_mean_size": 6.5}}}, {"quantity": "the holes' optical mass over that of the undoped host's rigid bands with as many, less one, in %", "methods_and_checks": ["Plane-wave PAW calculations in VASP 6.6.1 (our patched build) of ordered supercells with the undoped lattice, on r²SCAN's structures (with rVV10 in a layered host), with no spin–orbit coupling. Our own script unfolds their bands onto the host's. Between two shapes of cell, for 120 donors and acceptors in r²SCAN, the dopant's effect on the Fermi level differed by a median of 0.006 eV (2% of its depth), and for one in ten by over 0.04 eV (9%). Its effect on the mass differed by under 4% of the mass for nine in ten."], "members": [{"member": "1.56% of the Ga sites (2.7×10²⁰ cm⁻³)", "r²SCAN": 3.0, "TASK": 3.0, "LAK": 3.0}, {"member": "3.12% of the Ga sites (5.5×10²⁰ cm⁻³)", "r²SCAN": 1.0, "TASK": 2.0, "LAK": 1.0}, {"member": "6.25% of the Ga sites (1.1×10²¹ cm⁻³)", "HSE06": 1.0, "r²SCAN": 2.0, "TASK": 2.0, "LAK": 2.0}], "agreement": {"margin": 8.0, "all methods": {"on_each_member's_sign": {"agree": 0, "disagree": 0, "too_close_to_tell": 3}, "on_each_pair's_order": {"agree": 0, "disagree": 0, "too_close_to_tell": 3}}, "TASK against r²SCAN": {"on_each_member's_sign": {"agree": 0, "disagree": 0, "too_close_to_tell": 3}, "on_each_pair's_order": {"agree": 0, "disagree": 0, "too_close_to_tell": 3}, "mean_difference": 0.333, "mean_absolute_difference_as_percent_of_the_mean_size": null, "mean_absolute_difference_in_changes_between_members_as_percent_of_their_mean_size": null}, "LAK against r²SCAN": {"on_each_member's_sign": {"agree": 0, "disagree": 0, "too_close_to_tell": 3}, "on_each_pair's_order": {"agree": 0, "disagree": 0, "too_close_to_tell": 3}, "mean_difference": 0.0, "mean_absolute_difference_as_percent_of_the_mean_size": null, "mean_absolute_difference_in_changes_between_members_as_percent_of_their_mean_size": null}}}, {"quantity": "the rise of the vertical absorption edge with holes, at the undoped lattice, in eV", "methods_and_checks": ["Plane-wave PAW calculations in VASP 6.6.1 (our patched build) of ordered supercells with the undoped lattice, on r²SCAN's structures (with rVV10 in a layered host), with no spin–orbit coupling. Our own script unfolds their bands onto the host's. None of these functionals has the carriers' dynamical screening, which narrows a real doped crystal's gap, and only the hybrid has part of their exchange. The rise of the absorption edge, or of the Fermi level over the valence edge, missed our check: for 10 donors in oxides and GaN, HSE06's was always above the measured one, by a median of 0.24 eV, or 82%, and the meta-GGAs' by 0.23 to 0.29 eV. It had the right order in 39 of the 41 pairs of one lab's samples that differ by over 0.05 eV."], "members": [{"member": "1.56% of the Ga sites (2.7×10²⁰ cm⁻³)", "r²SCAN": 0.269, "TASK": 0.265, "LAK": 0.253}, {"member": "3.12% of the Ga sites (5.5×10²⁰ cm⁻³)", "r²SCAN": 0.426, "TASK": 0.437, "LAK": 0.398}, {"member": "6.25% of the Ga sites (1.1×10²¹ cm⁻³)", "HSE06": 0.618, "r²SCAN": 0.644, "TASK": 0.654, "LAK": 0.603}], "agreement": {"margin": 0.03, "all methods": {"on_each_member's_sign": {"agree": 3, "disagree": 0}, "on_each_pair's_order": {"agree": 3, "disagree": 0}}, "TASK against r²SCAN": {"on_each_member's_sign": {"agree": 3, "disagree": 0}, "on_each_pair's_order": {"agree": 3, "disagree": 0}, "mean_difference": 0.00567, "mean_absolute_difference_as_percent_of_the_mean_size": 1.9, "mean_absolute_difference_in_changes_between_members_as_percent_of_their_mean_size": 4.0}, "LAK against r²SCAN": {"on_each_member's_sign": {"agree": 3, "disagree": 0}, "on_each_pair's_order": {"agree": 3, "disagree": 0}, "mean_difference": -0.0283, "mean_absolute_difference_as_percent_of_the_mean_size": 6.3, "mean_absolute_difference_in_changes_between_members_as_percent_of_their_mean_size": 6.7}}}, {"quantity": "the lattice's mean linear strain over the dopants' density, in Å³", "methods_and_checks": ["r²SCAN in VASP 6.6.1 (our patched build): the stress of an ordered supercell, relaxed at the undoped lattice, over the host's stiffness. Against measured lattices, for 17 dopants in Si, Ge, diamond, GaAs, GaSb and two oxides, the median error in the strain over the dopants' density was 0.25 Å³, or 9%, with every sign right, which passed our check. In those oxides, Nb's in SrTiO₃ was 1% too large, and Sn's in In₂O₃ 37% too small. It has no layered host."], "members": [{"member": "1.56% of the Ga sites (2.7×10²⁰ cm⁻³)", "r²SCAN": 2.82}, {"member": "3.12% of the Ga sites (5.5×10²⁰ cm⁻³)", "r²SCAN": 2.82}, {"member": "6.25% of the Ga sites (1.1×10²¹ cm⁻³)", "r²SCAN": 2.75}]}]}